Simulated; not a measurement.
{"formula": "AgUSe3", "space_group": "R-3", "property": "band gap", "method": {"name": "HSE06, without phonons or spin–orbit coupling", "program": "dft", "known_error": "We have no test on such magnets, and in our tests on four magnetic dioxides of actinides HSE06 missed the measured gap by 0.3 eV on average."}, "notes": ["HSE06's band edges were sought on its k-mesh, at points where the ground state's bands lie at or near their edges, and where its own levels pointed to a narrower gap. So a place that symmetry doesn't fix is usually taken from those bands, and is only rough.", "Spin–orbit coupling, which is left out, splits a partly filled f shell, and may change this gap markedly.", "Coordinates of k are in the reciprocal axes of the conventional cell.", "The remaining notes are on the crystal's structure and ground state.", "A partly filled 5f shell has several states in r²SCAN, and a calculation can end in one that is up to 0.1 eV per atom above the lowest, with another gap and another ranking of the magnetic orders.", "The ground state's moments on uranium are the spins alone, without the orbital moments that spin–orbit coupling brings. The real moments on uranium, and their order, may be quite different, or they may vanish.", "r²SCAN puts the filled 5f levels of uranium too high and the empty ones too low, so the real gap may be much wider than r²SCAN's.", "r²SCAN+rVV10 can choose the wrong magnetic order, or give one to a crystal that really has none."], "caution": "The crystal's structure or ground state is in some doubt; see the notes after the results.", "structure": {"cell": {"a": 7.032, "c": 18.502}, "sites": [["Ag", "6c", 0, 0, 0.1505], ["U", "6c", 0, 0, 0.3367], ["Se", "18f", 0.0085, 0.3549, 0.9172]], "relaxed_in": "r²SCAN+rVV10", "starting_structure": "a calculated one from the Alexandria database"}, "values": {"band_gap_eV": 1.43, "gap_type": "indirect", "valence_top_at": "near k = (0.25, 0.17, 0.5)", "conduction_bottom_at": "zone-boundary point k = (0, 0, 1.5)", "least_direct_gap_eV": 1.62, "least_direct_gap_at": "zone-boundary point k = (0.5, 0, 0.5)", "band_gap_with_spin_orbit_eV": null}, "ground_state": {"method": "r²SCAN+rVV10", "program": "dft", "energy_above_hull_meV_per_atom": 59, "band_gap_eV": 0.91, "band_gap_with_spin_orbit_eV": 0.8, "magnetic_order": "antiferromagnetic", "kind_of_order_is_decided_in_this_method": false}, "notes_on_the_results": {"notes": ["HSE06 with spin–orbit coupling isn't set up here for magnets. The change that the coupling makes in r²SCAN+rVV10 would leave a gap of 1.31 eV, but what it does to this partly filled shell there needn't hold in HSE06.", "The remaining notes are on the crystal's structure and ground state.", "The magnetic order is undecided, since the states that were compared may fill their orbitals differently.", "An earlier run with moments ended about 44 meV per atom below the ground state that is given, in a state of the electrons that the final runs didn't find again. So the crystal's energy is probably too high by about that, and the differences between its magnetic orders are in doubt."]}, "run_times": {"this_property": ["HSE06 single point with band energies, 2 runs (10 atoms, 3×3×3 k-mesh, bands at 5 k-points, spin-polarised): 4.2 to 5.2 min each on 16 vCPUs (Intel Xeon).", "PBEsol+U single point, 2 runs (10 atoms, 2×2×2 k-mesh, spin-polarised): 10 to 25 s each on 4 vCPUs (Intel Xeon).", "PBEsol+U search for the lowest filling of the orbitals (10 atoms, 2×2×2 k-mesh, spin-polarised, light settings): 28 s on 4 vCPUs (Intel Xeon).", "Together these used 2.6 vCPU-hours."]}}